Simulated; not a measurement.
{"formula": "CaNi2Sn2", "space_group": "C2/m", "property": "Mössbauer parameters", "of": {"nucleus": "119Sn"}, "method": {"name": "r²SCAN", "program": "dft", "known_error": "In our tests its isomer shifts missed 27 measured ones by 0.12 mm/s on average, and its splittings were typically a quarter off, and too large for tin(II)."}, "notes": ["The parameters are for atoms at rest. Velocities are for the γ ray of 23.87 keV. The splitting has the sign of eQVzz, for the excited level's tabulated quadrupole moment Q of −132 mb (Stone, IAEA, INDC(NDS)-0833, 2021).", "The isomer shift is against CaSnO₃ or SnO₂, from the density at the nucleus by a straight line that is fitted to the measured shifts of 27 sites. How well it ranks similar crystals hasn't been tested.", "Spin–orbit coupling is left out, which can move the gradients at and beside Sn. In our tests it moved some heavy elements' by next to nothing, and Bi's in Bi₂Se₃ by over half."], "values": {"sites": {"Sn": {"isomer_shift_mm_per_s": 1.85, "quadrupole_splitting_mm_per_s": -1.56, "Vzz_1e21_V_per_m2": 17.9, "asymmetry": 0.56, "Vzz_axis": "along a"}}}, "structure": {"cell": {"a": 10.608, "b": 4.232, "c": 4.704, "beta": 107.03}, "sites": [["Ca", "2a", 0, 0, 0], ["Ni", "4i", 0.2556, 0, 0.8513], ["Sn", "4i", 0.3512, 0, 0.4096]], "relaxed_in": "r²SCAN", "starting_structure": "a calculated one, made by putting other elements into a structure from the Materials Project or the Crystallography Open Database and relaxing it with the learned potential PET-OMat"}, "ground_state": {"method": "r²SCAN", "program": "dft", "energy_above_hull_meV_per_atom": 22, "magnetic_order": "none"}, "notes_on_the_results": {"notes": ["By Löwdin's projections, Sn's valence shell holds 1.47 s and 3.03 p electrons, of which the p orbital along the axis of Vzz holds 0.88 electrons, and the two across it 1.07 each on average. These counts move charge from anions to cations, so they compare only between sites with like neighbours, and to about 0.03 electron. In our tests an imbalance of under 0.2 electron followed the gradient poorly. In a few test crystals an s electron was worth about +3.6 mm/s of shift, and a p electron −0.4."]}, "run_times": {"this_property": ["r²SCAN single point with electric field gradients, 2 runs (5 atoms): 14 s (1,890 k-points) and 24 s (4,320 k-points) on 16 vCPUs (AMD EPYC).", "r²SCAN single point (5 atoms, 864 k-points): 32 s on 4 vCPUs (AMD EPYC).", "Together these used 12 vCPU-minutes."]}}